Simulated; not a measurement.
{"formula": "Cs2TlMgCl5", "space_group": "Immm", "property": "spin–orbit splittings at the band edges", "method": {"name": "r²SCAN with spin–orbit coupling", "program": "dft", "known_error": "In our tests on 11 semiconductors with no atom heavier than tellurium, r²SCAN's split-off energies were typically 5% under the measured ones (in Carrier and Wei, arXiv:cond-mat/0403409), while its gaps are usually too narrow, and its spin splittings have had only one test against measurement (Sakano et al., arXiv:1205.3005)."}, "notes": ["The bands, and so the gap, were made self-consistent with spin–orbit coupling, with no atom moved.", "The crystal has an inversion, which with time reversal keeps every level twofold, so no band's spins are split.", "The ground state's gap with the coupling is from another run, whose band edges were sought in another way.", "Coordinates of k are in the reciprocal axes of the conventional cell.", "The remaining notes are on the crystal's structure and ground state.", "Without spin–orbit coupling, the gap in r²SCAN+rVV10 of a halide of Tl or Pb is typically about 10% too narrow.", "With spin–orbit coupling a gap in r²SCAN+rVV10 is usually too narrow, so it needn't be nearer the real one than the gap without."], "structure": {"cell": {"a": 4.892, "b": 7.265, "c": 16.022}, "sites": [["Cs", "4i", 0, 0, 0.2896], ["Tl", "2b", 0, 0.5, 0.5], ["Mg", "2d", 0.5, 0, 0.5], ["Cl", "2c", 0.5, 0.5, 0], ["Cl", "8l", 0, 0.2512, 0.11]], "relaxed_in": "r²SCAN+rVV10", "starting_structure": "a calculated one from the Alexandria database"}, "values": {"r²SCAN_gap_without_the_coupling_eV": 4.58, "r²SCAN_gap_with_the_coupling_eV": 4.34, "valence_top_at": "Γ", "conduction_bottom_at": "zone-boundary point k = (0, 0, 1)", "valence_spin_splitting_meV": 0, "valence_spin_splitting_coefficient_α_eV_Å": 0, "conduction_spin_splitting_meV": 0, "conduction_spin_splitting_coefficient_α_eV_Å": 0}, "ground_state": {"method": "r²SCAN+rVV10", "program": "dft", "energy_above_hull_meV_per_atom": 67, "magnetic_order": "none"}, "notes_on_the_results": {"notes": ["Without the coupling, neither edge is a threefold level that lies clear of the other bands, so no split-off energy is given."]}, "run_times": {"this_property": ["r²SCAN single point, 2 runs (9 atoms): 8 s (48 k-points) and 12 s (135 k-points) on 4 vCPUs (Intel Xeon).", "r²SCAN single point with band energies, 2 runs (9 atoms, 48 k-points): 8 s (bands at 8 k-points) and 26 s (bands at 61 k-points) on 4 vCPUs (Intel Xeon).", "r²SCAN+SOC single point with band energies (9 atoms, 48 k-points, with a search for the band edges over many further k-points): 18 s on 16 vCPUs (Intel Xeon).", "Together these used 8.4 vCPU-minutes."]}}